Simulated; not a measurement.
{"formula": "Y3AgGeS7", "space_group": "P6_3", "property": "electric field gradients and quadrupole couplings", "method": {"name": "r²SCAN", "program": "dft", "known_error": "In our tests on 74 crystals, 83 quadrupole couplings of various elements lay typically 10% from the measured ones, and within 25% four times in five, though small ones can be far off."}, "notes": ["The gradients are for atoms at rest. Vzz is the tensor's principal value of largest size. A coupling is the size of eQVzz/h, for the isotope's tabulated quadrupole moment Q (Stone, IAEA, INDC(NDS)-0833, 2021). A site's number counts its element's sites in the structure's order.", "The remaining notes are on the crystal's structure and ground state.", "r²SCAN puts Cu's and Ag's filled d levels too high, so such a compound's gap is typically 0.6 to 1.1 eV too narrow, and can close."], "structure": {"cell": {"a": 10.01, "c": 5.786}, "sites": [["Ag", "2a", 0, 0, 0], ["Y", "6c", 0.133, 0.3612, 0.3988], ["Ge", "2b", "1/3", "2/3", 0.8139], ["S", "2b", "1/3", "2/3", 0.1921], ["S", "6c", 0.1023, 0.5811, 0.6526], ["S", "6c", 0.1067, 0.2746, 0.9381]], "relaxed_in": "r²SCAN", "starting_structure": "a guess, made by putting other elements into another crystal's structure, and relaxing or resizing it with learned potentials"}, "values": {"sites": {"Ag": {"Vzz_1e21_V_per_m2": 16.8, "asymmetry": 0.0}, "Y": {"Vzz_1e21_V_per_m2": -4.95, "asymmetry": 0.35}, "Ge": {"Vzz_1e21_V_per_m2": -2.53, "asymmetry": 0.0, "isotope": "73Ge", "quadrupole_coupling_size_MHz": 12.0, "highest_NQR_line_MHz": 2.0}, "S1": {"Vzz_1e21_V_per_m2": 13.9, "asymmetry": 0.0, "Vzz_axis": "along c (towards a neighbouring Ge)", "isotope": "33S", "quadrupole_coupling_size_MHz": 23.3, "highest_NQR_line_MHz": 11.6}, "S2": {"Vzz_1e21_V_per_m2": 13.2, "asymmetry": 0.09, "Vzz_axis": "towards a neighbouring Ge", "isotope": "33S", "quadrupole_coupling_size_MHz": 22.2, "highest_NQR_line_MHz": 11.1}, "S3": {"Vzz_1e21_V_per_m2": 3.22, "asymmetry": 0.73, "Vzz_axis": "towards a neighbouring Ag", "isotope": "33S", "quadrupole_coupling_size_MHz": 5.4, "highest_NQR_line_MHz": 2.93}}}, "ground_state": {"method": "r²SCAN", "program": "dft", "energy_above_hull_meV_per_atom": 14, "magnetic_order": "none"}, "notes_on_the_results": {"notes": ["By Löwdin's projections, S1's p orbital along the axis of Vzz holds 1.30 electrons, and the two across it 1.69 each on average; S2's p orbital along the axis of Vzz holds 1.32 electrons, and the two across it 1.67 each on average; S3's p orbital along the axis of Vzz holds 1.59 electrons, and the two across it 1.63 each on average. These counts move charge from anions to cations, so they compare only between sites with like neighbours, and to about 0.03 electron. In our tests such counts followed large changes of a gradient, but not always those of about 10%."]}, "run_times": {"this_property": ["r²SCAN single point with electric field gradients (24 atoms, 112 k-points): 15 s on 16 vCPUs (AMD EPYC).", "r²SCAN single point (24 atoms, 112 k-points): 18 s on 16 vCPUs (AMD EPYC).", "Together these used 8.8 vCPU-minutes."]}}